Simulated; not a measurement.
{"formula": "Ni2SiO4", "space_group": "Pnma", "property": "surface energy and band edges", "of": {"face": "(0 1 0)", "termination": "half a plane of Ni, with O at 0.18 Å beneath it as cut"}, "method": {"name": "r²SCAN+U (U = 2.4 eV on Ni) on a slab", "program": "dft", "known_error": "Magnets with a gap are untested, and on ten faces of other crystals ionisation energies were on average 0.8 eV too low in r²SCAN and 0.4 eV off in HSE06, and up to 1.7 and 1.1 too low. No slab in those tests had a U."}, "notes": ["The slab was started in the crystal's magnetic order, and no other was tried at the face.", "The band edges are the crystal's own, and leave out the face's states in the gap.", "The moments are sizes, for each element's outermost atoms, however deep those lie. Each is within a sphere whose radius is about 0.4 of its atom's shortest bond, so a change in that bond at the face changes the value by that alone.", "The cut leaves half of one plane on each side, and a face that ends in a whole plane can have very different values.", "The cut breaks 20.8 Ni–O (2.06 to 2.11 Å) bonds per nm², for the two new faces together.", "With a U, the d or f electrons at a face may have several states, and no other was sought.", "The slab is bare and stoichiometric. A learned potential (PET-OMat) chose its cut and starting positions, from which r²SCAN+U relaxed it, with its middle held. A reconstruction may have been missed.", "The remaining notes are on the crystal's structure and ground state.", "In our tests on oxides of divalent Mn or Ni, the gap in r²SCAN with a U was mostly too narrow, by up to 1.8 eV.", "r²SCAN+U can choose the wrong magnetic order, or give one to a crystal that really has none."], "caution": "Some of these results are doubtful; see the notes after them.", "values": {"surface_energy_J_per_m2": 1.54, "ionisation_energy_eV": 6.84, "electron_affinity_eV": 2.97, "gap_at_face_eV": 1.83, "filled_surface_states_above_valence_top_eV": 0.33, "empty_surface_states_below_conduction_bottom_eV": 1.72, "tensile_surface_stress_averaged_over_directions_N_per_m": 0.4, "outer_atoms_move_out_from_slab_middle_A": {"Ni": {"least": -0.36, "greatest": 0.14}}, "moment_within_spheres_of_topmost_atoms_μB": {"Ni": 1.58}, "their_moment_within_spheres_in_the_crystal_μB": {"Ni": 1.7}}, "structure": {"cell": {"a": 10.14, "b": 5.92, "c": 4.735}, "sites": [["Ni", "4a", 0, 0, 0], ["Ni", "4c", 0.2268, 0.25, 0.4928], ["Si", "4c", 0.4058, 0.25, 0.9267], ["O", "4c", 0.055, 0.25, 0.7171], ["O", "4c", 0.4065, 0.25, 0.2682], ["O", "8d", 0.163, 0.5301, 0.2744]], "relaxed_in": "r²SCAN+U (U = 2.4 eV on Ni)", "starting_structure": "a measured one from the Crystallography Open Database", "slab": {"atoms": 168, "thickness_A": 17.8, "surface_cell": {"a": 9.47, "b": 10.14, "gamma": 90.0}}}, "ground_state": {"method": "r²SCAN+U", "program": "dft", "energy_above_hull_meV_per_atom": 0, "magnetic_order": "antiferromagnetic"}, "notes_on_the_results": {"notes": ["Relaxing moves Ni atoms by up to 1.5 Å, so the values are of a face that has rearranged, and may no longer end as it was cut.", "A calculation of the band edges in HSE06 failed, since the slab's spins changed in one of its runs."]}, "run_times": {"this_property": ["The learned potential PET-OMat, first guess at the structure, which DFT may not use (56 atoms): 25 s on 4 vCPUs (AMD EPYC).", "The learned potential PET-OMat, screening and relaxations of candidate slabs, 6 runs: from 8 s (at most 96 atoms) to 9.9 min (at most 200 atoms, 9 faces) on 16 vCPUs, summing to 19 min.", "r²SCAN+U relaxation in a fixed cell (112 atoms, 6 k-points, spin-polarised, cell with vacuum, 4 steps): 8 s on one H100 GPU.", "r²SCAN+U relaxation in a fixed cell, 5 runs (spin-polarised, cell with vacuum): from 2.6 min (112 atoms, 4 k-points, 5 steps) to 6.0 min (168 atoms, 4 k-points, 6 steps) on 16 vCPUs (AMD EPYC), summing to 20 min.", "r²SCAN+U single point, 11 runs (spin-polarised): from 33 s (56 atoms, 30 k-points) to 7.2 min (168 atoms, 12 k-points, cell with vacuum) on 16 vCPUs, summing to 34 min.", "r²SCAN+U single point (56 atoms, 36 k-points, spin-polarised): 7.2 min on 4 vCPUs (AMD EPYC 7R43).", "r²SCAN+U single point with band energies, 5 runs (spin-polarised): from 16 s (56 atoms, 8 k-points, bands at 1 k-point) to 13 min (168 atoms, 6 k-points, bands at 14 k-points, cell with vacuum) on 16 vCPUs (AMD EPYC), summing to 39 min.", "HSE06 single point with band energies (56 atoms, 8 k-points, bands at 3 k-points, spin-polarised): 2.2 min on 32 vCPUs (AMD EPYC).", "HSE06 single point, unfinished (112 atoms, 6 k-points, spin-polarised, cell with vacuum): 16 h on 32 vCPUs (AMD EPYC).", "HSE06 single point, with its SCF unconverged (112 atoms, 4 k-points, spin-polarised, cell with vacuum): 67 min on 32 vCPUs (Intel Xeon).", "HSE06 single point, 2 runs (112 atoms, 4 k-points, spin-polarised, cell with vacuum): 5.4 to 7.7 h each on 32 vCPUs (Intel Xeon).", "Together these used 988 vCPU-hours and 8 s of an H100.", "These runs were for 3 cuts of its faces together."]}}